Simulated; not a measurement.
{"formula": "CsTlInCl3", "space_group": "C2/m", "property": "orbital make-up of the electronic states", "method": {"name": "r²SCAN+rVV10, with Löwdin's projections of the states", "program": "our DFT code", "known_error": "In our tests on 61 crystals, our DFT code and VASP agreed within 0.05 eV on a centre and 1 point on a share nine times in ten, but another choice of orbitals often changes a share by 10 to 60% of itself, and typically moves a centre by 0.1 eV, or by 0.3 for an early metal's d and 0.7 for a metal's p."}, "notes": ["Our DFT code projects the states on free atoms' orbitals, made orthogonal by Löwdin's method, and our own script averages over energy, so counts and shares are approximate.", "A shell's centre is the mean energy of the middle 80% of its filled states, over all its element's atoms, and its marks are the means around their 10% and 90% points. Its count includes its share of the bonds, so a formally empty shell has one too.", "Energies are from the valence-band top, and states are counted down to −17 eV. A shell may have gaps between its marks, so its centre is a mean and needn't be a level. Weight in a distant band can pull a mark far out, and the centre too.", "The shares of the highest filled and the lowest empty state are means over any states that are degenerate with them. Those within 0.3 eV can differ, since a flatter band nearby can outweigh that state.", "The rest of the states lies in shells that aren't named, such as most elements' outer s, or in no orbital, as between the atoms. Most metals' empty p shells aren't projected on, so their neighbours' counts and shares take in part of that weight.", "The empty d shell of Cs isn't projected on, so the other atoms' shares take in part of that weight.", "These states are calculated without spin–orbit coupling, which would split Cs 5p, In 5p and Tl 6p.", "The remaining notes are on the crystal's structure and ground state.", "Without spin–orbit coupling, the gap in r²SCAN+rVV10 of a halide of Tl or Pb is typically about 10% too narrow."], "values": {"filled_shells": {"Cs 5p": {"electrons_per_atom": 6.0, "centre_eV": -8.31, "lower_mark_eV": -8.6, "upper_mark_eV": -8.0}, "Tl 6s": {"electrons_per_atom": 1.8, "centre_eV": -4.64, "lower_mark_eV": -6.2, "upper_mark_eV": -1.8}, "Tl 6p": {"electrons_per_atom": 0.9, "centre_eV": null, "lower_mark_eV": null, "upper_mark_eV": -1.8}, "In 5s": {"electrons_per_atom": 1.6, "centre_eV": -3.12, "lower_mark_eV": -6.2, "upper_mark_eV": -0.2}, "In 5p": {"electrons_per_atom": 1.1, "centre_eV": null, "lower_mark_eV": null, "upper_mark_eV": -1.6}, "Cl 3p": {"electrons_per_atom": 5.5, "centre_eV": -3.14, "lower_mark_eV": -4.7, "upper_mark_eV": -2.2}}, "shares_within_0.3_eV_of_the_valence_band_top_percent": {"In 5s": 53, "Cl 3p": 33, "Tl 6p": 4, "In 5p": 4, "Tl 6s": 3, "the rest": 3}, "shares_within_0.3_eV_of_the_conduction_band_bottom_percent": {"In 5p": 39, "Tl 6p": 30, "Cl 3p": 14, "Tl 6s": 6, "In 5s": 2, "the rest": 9}, "shares_of_the_highest_filled_state_percent": {"In 5s": 53, "Cl 3p": 37, "Tl 6s": 4, "Tl 6p": 2, "In 5p": 2, "the rest": 2}, "shares_of_the_lowest_empty_state_percent": {"In 5p": 42, "Tl 6p": 28, "Cl 3p": 13, "Tl 6s": 7, "the rest": 10}}, "structure": {"cell": {"a": 19.189, "b": 4.322, "c": 10.32, "beta": 110.13}, "sites": [["Cs", "4i", 0.1597, 0, 0.0726], ["Tl", "4i", 0.1509, 0, 0.537], ["In", "4i", 0.4939, 0, 0.6617], ["Cl", "4i", 0.0088, 0, 0.1742], ["Cl", "4i", 0.3121, 0, 0.6543], ["Cl", "4i", 0.3522, 0, 0.2105]], "relaxed_in": "r²SCAN+rVV10", "starting_structure": "a calculated one from the Alexandria database"}, "ground_state": {"method": "r²SCAN+rVV10", "program": "our DFT code", "energy_above_hull_meV_per_atom": 82, "magnetic_order": "none"}, "notes_on_the_results": {"notes": ["Part of Tl 6p lies far down, among the s bands, which pull its lower mark down to −15.3 eV, and can pull its centre too, which comes out at −4.89 eV, so neither is given as a value.", "Part of In 5p lies far down, among the s bands, which pull its lower mark down to −15.5 eV, and can pull its centre too, which comes out at −5.14 eV, so neither is given as a value.", "The highest energy at which Cs 5p holds most of the states is −8.10 eV, and the next band begins 1.60 eV above that."]}, "run_times": {"this_property": ["Our DFT code, r²SCAN+rVV10 single point with density of states (12 atoms, 108 k-points, 1,014-point k-mesh for the density of states): 56 s on 16 vCPUs (Intel Xeon)."]}}